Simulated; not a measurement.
{"formula": "Ga3AlAs4", "space_group": "P-43m", "property": "a dopant's or impurity's charge states, levels and formation energy", "of": {"defect": "Ce on Al's site"}, "series": ["Guests on Al's site in Ga3AlAs4 (P-43m)", "Ce on Al's site in different crystals"], "results": {"r²SCAN": {"method": {"name": "r²SCAN supercell at one k-point, searched from several starting structures in PBEsol, corrected for its size, and set against HSE06's band edges, with the energies of the states that are stable or nearly so from a larger supercell of 96 atoms at four k-points", "program": "VASP 6.6.1 for the supercells and the alignment of the band edges, and our DFT code for the host's permittivities, gap in HSE06 and competing phases, with our own scripts for the search, the relaxations and the size correction", "known_error": "Levels of a 4f shell weren't checked against measurement. In r²SCAN, Eu's lay 1.1 and 2.9 eV nearer the valence band, in two crystals, than an empirical model of spectra puts them. Formation energies were checked only for 8 interstitial 3d metals in Si, and were 0.43 eV (16%) from measured ones on average, and mostly too low.", "formation_energies": "They are VASP's, all lowered by 0.04 eV, which is our DFT code's difference from it on single points at a charge of 0, each with its own elements. That is because VASP's PAW files here are lighter."}, "values": {"host_band_gap_in_HSE06_eV": 1.67, "stable_charges": [1, 0], "transition_levels": [{"charges": "+1/0", "above_valence_band_eV": 0.35, "below_conduction_band_eV": 1.32}], "formation_energy_with_fermi_level_at_valence_band_top_eV": {"+2": 3.18, "+1": 2.57, "0": 2.91, "-1": 4.89, "-2": 7.23}, "formation_energy_with_fermi_level_in_mid_gap_eV": 2.91, "growth_for_these_energies": {"favours_the_defect": "most", "chemical_potentials_from_elements_at_0_K_eV": {"Ce": -2.63, "Al": -0.34}, "in_equilibrium_with": ["solid AlAs from the Materials Project", "solid CeAs from the Materials Project"]}, "unpaired_electrons": {"+1": 0, "0": 1}}, "bader_charges": {"method": "Bader's partition of r²SCAN's density in our DFT code, on VASP's structures and spins, in units of e. They are usually much smaller than formal charges.", "by_the_cell's_charge": {"+1": {"guest": 1.63, "atom_that_it_replaces": 2.1, "nearest_neighbours": [{"element": "Ga", "count": 3, "mean_charge": 0.65, "in_the_perfect_crystal": 0.77}, {"element": "As", "count": 3, "mean_charge": -0.86, "in_the_perfect_crystal": -1.1}]}, "0": {"guest": 1.57, "atom_that_it_replaces": 2.1, "nearest_neighbours": [{"element": "Ga", "count": 3, "mean_charge": 0.67, "in_the_perfect_crystal": 0.77}, {"element": "As", "count": 4, "mean_charge": -0.9, "in_the_perfect_crystal": -1.1}]}}}, "second_code": {"method": "Our DFT code repeated the stable states in r²SCAN as single points on VASP's structures and spins, with its own PAW files and its own energies of the elements. It then searched each for a lower electronic state, with the spin free and the atoms held. The structures, the band edges, any change in a larger supercell and any hydrogen-like estimate are taken from the first calculation, so those aren't checked.", "levels_above_valence_band": {"(+1/0)": {"VASP_eV": 0.35, "dft_eV": 0.29, "difference_as_percent_of_the_gap": -3.4}}, "formation_energy_from_the_elements_in_mid_gap": {"VASP_eV": 0.67, "dft_eV": 0.63, "difference_as_percent": -6.1}, "search_by_charge": {"+1": "It found no state more than 0.05 eV lower.", "0": "It found no state more than 0.05 eV lower."}}, "g0w0": {"method": "Our DFT code ran G₀W₀ from r²SCAN, without spin–orbit coupling, on the host's own cell, with a k-mesh of 3×3×3, and on the defect's closed shells, with the supercell's 48 sites and one k-point. A closed shell's quasiparticle gives the level with the atoms held, and our own code corrects that for the cell's size, taking its charge as a point. VASP's energy of the relaxation that follows is added where an electron leaves, and subtracted where one arrives. A level that takes several electrons at once is the mean of its steps. These levels weren't converged in the cell's size or checked against measurements, and a d or f level can depend strongly on the functional from which G₀W₀ starts.", "host's_gap_eV": 1.77, "levels": {"(+1/0)": {"r²SCAN's_level_as_percent_of_HSE06's_gap": 21, "doubt": "Our DFT code warned of this quasiparticle, or it mixes several of r²SCAN's orbitals.", "G₀W₀'s_level_above_its_valence_band_eV": 0.55, "as_percent_of_its_gap": 31, "steps": [{"from_charge": 1, "to_charge": 0, "change_in_a_larger_supercell_eV": 0.08}]}}}}, "HSE06": {"method": {"name": "HSE06 supercell at one k-point, with the atoms relaxed from where r²SCAN left them after a search in PBEsol, and also from where the other hybrid did, and corrected for its size, with r²SCAN's changes of energy in a larger supercell of 96 atoms at four k-points", "program": "Our DFT code, after the semilocal runs in VASP 6.6.1, with our own scripts for the search, the relaxations and the size correction", "known_error": "Levels of a 4f shell weren't checked against measurement. In r²SCAN, Eu's lay 1.1 and 2.9 eV nearer the valence band, in two crystals, than an empirical model of spectra puts them."}, "values": {"host_band_gap_eV": 1.67, "stable_charges": [0], "transition_levels": []}}, "DD-RSH-CAM": {"method": {"name": "DD-RSH-CAM supercell at one k-point, with the atoms relaxed from where r²SCAN left them after a search in PBEsol, and also from where the other hybrid did, and corrected for its size, with r²SCAN's changes of energy in a larger supercell of 96 atoms at four k-points", "program": "Our DFT code, after the semilocal runs in VASP 6.6.1, with our own scripts for the search, the relaxations and the size correction", "known_error": "Levels of a 4f shell weren't checked against measurement. In r²SCAN, Eu's lay 1.1 and 2.9 eV nearer the valence band, in two crystals, than an empirical model of spectra puts them."}, "values": {"host_band_gap_eV": 1.89, "stable_charges": [0], "transition_levels": []}}}, "formation_energy_from_the_elements_in_mid_gap": {"about": "The guest comes from its element at 0 K, and any atom that it replaces returns to its own, so no compound limits their chemical potentials. The Fermi level is in the middle of HSE06's gap, and each method has its own lowest charge there. The elements have r²SCAN's structures and magnetic orders in each method, but for weak moments and moves worth under 0.05 eV, and any change that r²SCAN found in a larger supercell is added in each. Unless it's noted otherwise, the r²SCAN and rev-vdW-DF2 values are VASP's, shifted by our DFT code's difference from it on single points in r²SCAN. The HSE06 value comes from the same code and supercells as its levels, with no dispersion forces. The rev-vdW-DF2 value comes from single points in VASP on r²SCAN's structures and spins, at each charge within 0.5 eV of the lowest in r²SCAN. HSE06's and rev-vdW-DF2's formation energies haven't been checked against measurements. HSE06's value rests on elemental Ce, and a hybrid is poorly suited to a metal with partly filled d bands.", "r²SCAN": {"program": "VASP, shifted towards our DFT code", "charge": 0, "energy_eV": 0.63}, "HSE06": {"program": "our DFT code", "charge": 0, "energy_eV": -0.11, "by_charge_with_fermi_level_at_valence_band_top_eV": {"0": -0.11}}, "rev-vdW-DF2": {"program": "VASP, shifted towards our DFT code", "charge": 0, "energy_eV": 1.15}, "agreement": {"on_the_sign": "they disagree", "spread_eV": 1.26, "spread_as_percent_of_the_mean_size": 200}}, "explaining_quantities": {"about": "These are for the first supercell, and the charges that came out stable, except those whose energy is only an estimate. Each functional relaxes from the last one's structure, and stops once it's predicted to gain under 8 meV more (16 in r²SCAN, after its first step), so distances may be a few hundredths of an Å off its own minimum, or still the last one's. One k-point can split bonds that should be equal, by as much as 6% for a soft centre in a narrow gap, and so a splitting of that size doesn't show a real distortion. A guest's move off its site may be false too. Orbitals are Kohn–Sham ones at the supercell's one k-point, which misses the band edges, and count from that functional's own valence-band top with no correction for the cell's charge, so they aren't transition levels. The nearest atoms needn't all be bonded.", "host_band_edges_on_r²SCAN's_structure_with_the_mean_potentials_aligned": {"r²SCAN": {"valence_band_top_eV": 0.0, "conduction_band_bottom_eV": 1.28}, "HSE06": {"valence_band_top_eV": -0.18, "conduction_band_bottom_eV": 1.49}}, "host_static_permittivity_in_r²SCAN_principal_values": [12.6, 12.6, 12.6], "r²SCAN": {"moments_and_shares": "within VASP's atomic spheres", "nearest_atoms_of_the_replaced_atom_Å": {"As": [2.45, 2.45, 2.45, 2.45]}, "by_charge": {"+1": {"nearest_atoms_Å": {"As": [2.72, 2.72, 2.72], "Ga": [3.11, 3.11, 3.12]}, "guest_off_its_site_Å": 1.49, "largest_move_of_a_host_atom_Å": 0.35, "the_cell's_moment_μB": 0, "highest_filled_orbital": {"eV": -0.53, "percent_on_the_guest": 23}, "lowest_empty_orbital": {"eV": 0.34, "percent_on_the_guest": 97}}, "0": {"nearest_atoms_Å": {"As": [2.75, 2.75, 2.76, 3.36], "Ga": [3.21, 3.23, 3.24]}, "guest_off_its_site_Å": 1.24, "largest_move_of_a_host_atom_Å": 0.44, "the_cell's_moment_μB": 1, "moment_on_the_guest_μB": 0.94, "highest_filled_orbital": {"eV": 0.88, "percent_on_the_guest": 96}, "lowest_empty_orbital": {"percent_on_the_guest": 97}}}}, "HSE06": {"moments_and_shares": "Hirshfeld's and Voronoi's, in our DFT code", "nearest_atoms_of_the_replaced_atom_Å": {"As": [2.45, 2.45, 2.45, 2.45]}, "by_charge": {"0": {"nearest_atoms_Å": {"As": [2.76, 2.76, 2.76, 3.2], "Ga": [3.31, 3.32, 3.33]}, "guest_off_its_site_Å": 1.07, "largest_move_of_a_host_atom_Å": 0.45, "the_cell's_moment_μB": 1, "moment_on_the_guest_μB": 1.01, "highest_filled_orbital": {"eV": -0.32, "percent_on_the_guest": 18}, "lowest_empty_orbital": {"eV": 2.14, "percent_on_the_guest": 8}}}}, "DD-RSH-CAM": {"moments_and_shares": "Hirshfeld's and Voronoi's, in our DFT code", "nearest_atoms_of_the_replaced_atom_Å": {"As": [2.45, 2.45, 2.45, 2.45]}, "by_charge": {"0": {"nearest_atoms_Å": {"As": [2.76, 2.76, 2.77, 3.18], "Ga": [3.32, 3.33, 3.34]}, "guest_off_its_site_Å": 1.08, "largest_move_of_a_host_atom_Å": 0.49, "the_cell's_moment_μB": 1, "moment_on_the_guest_μB": 1.02, "highest_filled_orbital": {"eV": -0.35, "percent_on_the_guest": 9}, "lowest_empty_orbital": {"eV": 2.18, "percent_on_the_guest": 8}}}}}, "structure": {"host": {"relaxed_in": "r²SCAN", "relaxed_by": "our DFT code", "cell": {"a": 5.671}, "sites": [["Ga", "3c", 0, 0.5, 0.5], ["Al", "1a", 0, 0, 0], ["As", "4e", 0.2498, 0.2498, 0.2498]], "starting_structure": "an ordered model of a disordered alloy, made by putting other elements into a structure from the Materials Project or the Crystallography Open Database and relaxing it with the learned potential PET-OMat"}, "defect_in_r²SCAN": {"supercell_vectors_Å": [[-5.671, -5.671, 5.671], [-5.671, 5.671, 5.671], [-5.671, 0.0, -11.342]], "the_16_nearest_atoms_from_the_guest_by_charge_Å": {"+1": [["As", 0.68, -2.54, -0.69], ["As", -2.54, 0.68, -0.7], ["As", 0.7, 0.67, 2.54], ["Ga", 2.08, 2.08, 0.99], ["Ga", 2.09, -0.99, -2.08], ["Ga", -1.0, 2.09, -2.08], ["As", 0.57, 0.58, -3.34], ["As", 0.59, 3.35, -0.59], ["As", 3.36, 0.58, -0.57], ["As", -2.07, -2.1, 2.07], ["Ga", -0.89, 2.01, 3.8], ["Ga", 2.03, -3.8, 0.89], ["Ga", -3.79, -0.91, -2.04], ["Ga", -3.82, 2.02, 0.86], ["Ga", -0.91, -3.81, -2.04], ["Ga", 2.05, -0.91, 3.81]], "0": [["As", -0.86, 0.87, -2.47], ["As", 2.46, 0.88, 0.87], ["As", -0.87, -2.46, 0.89], ["Ga", -2.17, 2.22, -0.84], ["Ga", 0.84, 2.22, 2.19], ["Ga", -2.22, -0.84, 2.21], ["As", 1.93, -1.95, -1.93], ["As", -0.71, 0.72, 3.47], ["As", -3.48, 0.72, 0.7], ["As", -0.72, 3.52, 0.74], ["Ga", -2.18, -3.66, -0.74], ["Ga", 3.66, -0.73, 2.18], ["Ga", -2.17, -0.74, -3.67], ["Ga", 0.74, 2.19, -3.66], ["Ga", 0.76, -3.66, 2.2], ["Ga", 3.69, 2.2, -0.71]]}}}, "notes": {"on all the methods": ["Charges from +2 to −3 were calculated, in a supercell of 48 atoms whose images lie 9.8 Å apart. There, at one mean-value k-point, away from Γ, VASP relaxed 74 defect structures with PBEsol, and then, with r²SCAN, the best at each charge that the defect held. A relaxation stops, often at its first step in the second functional, once it is predicted to gain under 4 meV more in the first or 8 meV in the second (16 after its first step), and that gain is counted. One that runs out of steps may have up to 50 meV left. The size correction (after Kumagai and Oba) uses a static permittivity of 12.6. Of the structures in PBEsol, 36 began from random distortions, at charges of +1, 0 and −1. Where PBEsol left other forms near the best there, the lowest few were relaxed in r²SCAN too. Last, nine in PBEsol began from the best structure of a nearby charge. That stage found no clearly lower state that is counted. Since the first supercell's size can decide between close structures, three more of them, at a charge of 0, were relaxed in r²SCAN in a larger one too. No clearly lower state came of that.", "Only the nearest neighbours are listed, so longer bonds may be left out.", "Every value leaves out spin–orbit coupling, which in r²SCAN narrows the host's gap by 0.10 eV (8%).", "The host was relaxed with its symmetry kept. On a coarser k-mesh that both codes took, VASP's gap with the supercell's PAW files differs from our DFT code's in HSE06 by −0.017 eV (−1.0%), and in DD-RSH-CAM by −0.084 eV (−4.5%). The conduction-band bottom is set by our DFT code's gap, so depths below it from VASP's cells would change by as much against VASP's own.", "DD-RSH-CAM's share of exact exchange comes from the electronic permittivity in r²SCAN, and wasn't made self-consistent. Fitted to the screening in the random-phase approximation on r²SCAN's bands, its inverse range is 1.20 Å⁻¹.", "The search can still miss a lower structure. In 91 settled defects of a random sample, twelve further random starting structures at each charge that they held lowered the least energy at some Fermi level by over 0.1 eV in 11, in r²SCAN's first supercell. The median of those falls was 0.4 eV (17% of the gap), and the largest 1.9 eV. Counting unstable charges too, 27 of 424 states fell by over 0.1 eV. This record's values include no such further random structures.", "To scale any error here, 0.1 eV is 6% of this crystal's gap in HSE06. The tests and other runs of ours that the methods' notes cite mostly used earlier builds of the programs."], "on r²SCAN": ["Aligned by the mean electrostatic potential, HSE06's valence-band top lies 0.18 eV below r²SCAN's, and its conduction-band bottom 0.21 eV above r²SCAN's, whose gap is 1.28 eV with the supercell's settings. Unless it is said below, a deep level stays put while those edges move, so its depth changes by that edge's shift.", "With r²SCAN, VASP also relaxed the states that are stable or nearly so in a larger supercell, of 96 atoms whose images lie 13.9 Å apart, and corrected them likewise. That changed their energies by −0.11 eV at +1, −0.04 eV at 0 and 0.00 eV at −1. In that cell they and the perfect crystal were last relaxed with four k-points in place of one, which by itself changed their energies by up to 0.19 eV. The results include those changes, while the structures and the relaxation that follows a capture are the first cell's. Any other charge takes the change of the nearest one that was repeated. Counting from the valence-band top, the first cell alone gave (+1/0) at 0.27 eV.", "No negative state was found to be stable in the gap (though the crossing (0/−1) lies only 0.31 eV inside the conduction band).", "At a charge of +1, it has 3 As at 2.72 Å and 3 Ga at 3.11 Å, where Al had 4 As at 2.45 Å (of which 1 As is now 3.60 Å away), and lies 1.5 Å off the site. At a charge of 0, with one unpaired electron and 96% of the atoms' spin on one Ce, it has 4 As at 2.75 to 3.36 Å and 3 Ga at 3.21 to 3.24 Å, where Al had 4 As at 2.45 Å, and lies 1.2 Å off the site.", "These energies put the crystal 3 meV per atom above its competing phases of other formulas, which is within the functional's error, so it is taken as level with them, which narrows the chemical potentials' range or fixes them.", "The atoms then move, by 3.2 amu^½ Å in mass-weighted distance, and give 0.16 eV to phonons. Of that relaxation, 0.02 eV is the correction for the cell's size, mostly for the ions' polarisation beyond it. The motion and its forces are only those within the cell. By the forces that set off that motion, the phonons' mean energy is 19 meV. Any error in HSE06's gap passes into these energies. This isn't the light of a transition within Ce's own d or f shells, which wasn't calculated. In our tests of an earlier version of this method in GaN, emission peaks were 0.15 to 0.9 eV too low, or 4 to 26% of its gap. In r²SCAN a larger supercell with four k-points makes the relaxation energy 44% lower. If the defect's level is nearly degenerate, those four can hide a real Jahn–Teller distortion, and that cell's value may itself be too low. Neither cell's value is known to be right. This capture's own is the first cell's, so it and the distance, Huang–Rhys factor, barrier and emission that go with it can't be trusted. The zero-phonon line doesn't depend on it.", "Where Ce has a partly filled d or f shell, its levels are less sure, since r²SCAN misplaces such a shell. Spin–orbit coupling is left out, though it is strong in the f shell of Ce.", "With the Fermi level at the valence-band top, the formation energy is 10.04 eV at a charge of −3. By these runs that charge is never stable, and in a larger cell the defect may not keep it.", "The chemical potentials rest on energies at 0 K in r²SCAN, by our DFT code, of the elements, the host and any competing phases, each relaxed within its symmetry and searched for lower magnetic states in small cells. Those phases were picked from lists of known and predicted crystals by earlier calculations and learned potentials' estimates, so one may have been missed. Unmeasured cells that seem to be only the host with a little of the guest weren't counted.", "The formation energy depends only on the difference between the two chemical potentials, and other pairs may give the same."], "on HSE06": ["Our DFT code then relaxed the perfect cell and seven of the defect's structures in HSE06, on the same lattice. The perfect cell's atoms hardly moved. The valence-band top and the gap of 1.67 eV are HSE06's by our DFT code for the crystal's own cell, whose atoms were relaxed likewise, but on a k-mesh and with its symmetry kept. That hardly changed the gap.", "At each structure's end our DFT code searched for a lower electronic state, with the net spin free. The atoms were held in that search, so it can miss a state that is lower only once they have moved. For the states that count it found none more than 0.03 eV lower.", "At a charge of +1 the defect was also relaxed from the structure and spin that it has in DD-RSH-CAM, which gave the state that counts, whose gain on relaxing is from there.", "With r²SCAN, VASP also relaxed the states that are stable or nearly so in a larger supercell, of 96 atoms whose images lie 13.9 Å apart, and corrected them likewise. That changed their energies by −0.11 eV at +1, −0.04 eV at 0 and 0.00 eV at −1. In that cell they and the perfect crystal were last relaxed with four k-points in place of one, which by itself changed their energies by up to 0.19 eV. HSE06 wasn't run in that cell, and its energies at those charges are given the same changes. Any other charge takes the change of the nearest one that was repeated.", "The defect is neutral at every Fermi level, with no level found in the gap. No positive state was found to be stable in the gap (though the crossing (+1/0) lies only 0.04 eV inside the valence band). No negative state was found to be stable in the gap (though the crossing (0/−1) lies only 0.49 eV inside the conduction band).", "Counting from the valence-band top, the study from r²SCAN's energies, in the same gap, has (+1/0) at 0.35 eV.", "At a charge of 0, with one unpaired electron and 98% of the atoms' spin on one Ce, it has 4 As at 2.76 to 3.20 Å and 3 Ga at 3.32 Å, where Al had 4 As at 2.45 Å, and lies 1.1 Å off the site.", "The defect's own relaxation in HSE06 gained 0.08 eV at +2, 0.03 eV at +1, 0.04 eV at 0, 0.03 eV at −1, 0.02 eV at −2 and 0.02 eV at −3.", "Where Ce has a partly filled d or f shell, its levels are less sure, since its starting structures and spins come from semilocal functionals, and a hybrid too can misplace such a shell. Spin–orbit coupling is left out, though it is strong in the f shell of Ce."], "on DD-RSH-CAM": ["Our DFT code then relaxed the perfect cell and seven of the defect's structures in DD-RSH-CAM, on the same lattice. The perfect cell's atoms moved by up to 0.01 Å, which gained 0.01 eV, and the defect's structures were given the same moves beforehand. The valence-band top and the gap of 1.89 eV are DD-RSH-CAM's by our DFT code for the crystal's own cell, whose atoms were relaxed likewise, but on a k-mesh and with its symmetry kept. That widened the gap by 0.01 eV. DD-RSH-CAM's share of exact exchange falls from 100% at short range to 9% at long range, which is the inverse of the crystal's electronic permittivity, and is half way between at 0.4 Å.", "At each structure's end our DFT code searched for a lower electronic state, with the net spin free. The atoms were held in that search, so it can miss a state that is lower only once they have moved. At a charge of +1 the state that counts is that search's, with two unpaired electrons, and lies 0.43 eV below the state with no net spin from which the search began, which is part of its gain on relaxing. At a charge of −2 the state that counts is that search's, with one unpaired electron, and lies 0.17 eV below the state with three unpaired electrons from which the search began, which is part of its gain on relaxing.", "At a charge of +1 the defect was also relaxed from the structure and spin that it has in HSE06, which gave no clearly lower state that it holds tightly.", "With r²SCAN, VASP also relaxed the states that are stable or nearly so in a larger supercell, of 96 atoms whose images lie 13.9 Å apart, and corrected them likewise. That changed their energies by −0.11 eV at +1, −0.04 eV at 0 and 0.00 eV at −1. In that cell they and the perfect crystal were last relaxed with four k-points in place of one, which by itself changed their energies by up to 0.19 eV. DD-RSH-CAM wasn't run in that cell, and its energies at those charges are given the same changes. Any other charge takes the change of the nearest one that was repeated.", "The defect is neutral at every Fermi level, with no level found in the gap. No positive state was found to be stable in the gap (though the crossing (+1/0) lies only 0.01 eV inside the valence band). No negative state was found to be stable in the gap (though the crossing (0/−1) lies only 0.26 eV inside the conduction band).", "Counting from the valence-band top, the study from r²SCAN's energies, in HSE06's gap of 1.7 eV, has (+1/0) at 0.35 eV.", "At a charge of 0, with one unpaired electron and 98% of the atoms' spin on one Ce, it has 4 As at 2.76 to 3.18 Å and 3 Ga at 3.33 Å, where Al had 4 As at 2.45 Å, and lies 1.1 Å off the site.", "The defect's own relaxation in DD-RSH-CAM gained 0.80 eV at +2, 0.59 eV at +1, 0.05 eV at 0, 0.07 eV at −1, 0.25 eV at −2 and 0.06 eV at −3.", "Where Ce has a partly filled d or f shell, its levels are less sure, since its starting structures and spins come from semilocal functionals, and a hybrid too can misplace such a shell. Spin–orbit coupling is left out, though it is strong in the f shell of Ce."]}, "run_times": ["HSE06 single point, with a search for lower states, in our DFT code (48 atoms): 113 s on 8 vCPUs (AMD EPYC).", "HSE06 relaxation, with a search for lower states, in our DFT code, 8 runs (48 atoms): 70 to 3,610 s each on 8 vCPUs (AMD EPYC, Intel Xeon).", "HSE06 band edges of the host in our DFT code (8 atoms): 5 s on 16 vCPUs (AMD EPYC).", "HSE06 relaxation of the host's own cell in our DFT code (8 atoms): 14 s on 8 vCPUs (AMD EPYC).", "HSE06 band edges of the host in our DFT code (8 atoms): 12 s on 8 vCPUs (AMD EPYC).", "DD-RSH-CAM single point, with a search for lower states, in our DFT code (48 atoms): 141 s on 8 vCPUs (AMD EPYC).", "DD-RSH-CAM relaxation, with a search for lower states, in our DFT code, 9 runs (48 atoms): 105 to 7,842 s each on 8 vCPUs (AMD EPYC, Intel Xeon).", "DD-RSH-CAM band edges of the host in our DFT code (8 atoms): 8 s on 16 vCPUs (AMD EPYC).", "DD-RSH-CAM relaxation of the host's own cell in our DFT code (8 atoms): 29 s on 8 vCPUs (Intel Xeon).", "DD-RSH-CAM band edges of the host in our DFT code (8 atoms): 76 s on 8 vCPUs (Intel Xeon).", "HSE06 single point of a reference in our DFT code, 2 runs (1 atoms): 11 to 15 s each on 8 vCPUs (AMD EPYC).", "r²SCAN single point, with a search for lower states, in our DFT code, 3 runs (48 atoms): 27 to 131 s each on 8 vCPUs (AMD EPYC, Intel Xeon).", "r²SCAN single point of a reference in our DFT code, 2 runs (1 atoms): 2 to 6 s each on 8 vCPUs (AMD EPYC).", "G₀W₀ of the host in our DFT code (8 atoms): 9 s on 16 vCPUs (AMD EPYC).", "G₀W₀ of a doped supercell in our DFT code (48 atoms): 54 s on 16 vCPUs (Intel Xeon)."]}